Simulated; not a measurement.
{"formula": "CsCuH2F8", "space_group": "C2/m", "property": "effective masses", "method": {"name": "r²SCAN without spin–orbit coupling or phonons, as the bare bands' conductivity masses, averaged over each edge's carriers at 300 K", "program": "The DFT code and BoltzTraP2 26.3.1"}, "notes": ["A carrier's mass is the harmonic mean over directions.", "The distance to the next band is the least at one k-point, among the states within 0.1 eV of the edge.", "A density-of-states mass gives the effective density of states at 300 K, and can lie under the conductivity mass where a band isn't parabolic.", "Values are capped at 50 mₑ. A heavier mass is only rough, and the interpolation's noise can make it far too light.", "Coordinates of k are in the reciprocal axes of the conventional cell.", "The remaining notes are on the crystal's structure and ground state.", "In our tests on oxides and fluorides of Cu or Ag that is beyond divalent, the gap in r²SCAN was typically 45 to 65% narrower than HSE06's, which may itself be too wide."], "caution": "Some of these results are doubtful; see the notes after them.", "structure": {"cell": {"a": 8.517, "b": 5.449, "c": 8.158, "beta": 103.73}, "sites": [["Cs", "2a", 0, 0, 0], ["Cu", "2c", 0, 0, 0.5], ["H", "4i", 0.291, 0, 0.7406], ["F", "4i", 0.2134, 0, 0.5452], ["F", "4i", 0.3274, 0, 0.8608], ["F", "8j", -0.007, 0.2267, 0.3449]], "relaxed_in": "r²SCAN", "starting_structure": "a calculated one from the Alexandria database"}, "values": {"electron_mass_mₑ": 11, "electron_masses_by_direction_mₑ": {"along b": 6.7, "along a": 9.0, "normal to the ab plane": "over 50"}, "electron_density_of_states_mass_mₑ": 8.7, "effective_density_of_conduction_states_at_300_K_per_cm3": 6.4e+20, "conduction_bottom_at": "zone-boundary point k = (1, 0, 0)", "distance_to_the_next_conduction_band_eV": 0.12, "hole_mass_mₑ": 8.5, "hole_masses_by_direction_mₑ": {"along b": 3.7, "along c": 13, "normal to the bc plane": "over 50"}, "hole_density_of_states_mass_mₑ": 13, "effective_density_of_valence_states_at_300_K_per_cm3": 1.2e+21, "valence_top_at": "zone-boundary point k = (1, 0, −0.5)", "distance_to_the_next_valence_band_eV": 0.04}, "ground_state": {"method": "r²SCAN", "program": "dft", "energy_above_hull_meV_per_atom": 56, "magnetic_order": "none"}, "notes_on_the_results": {"notes": ["Electrons, whose edge lies at the zone-boundary point k = (1, 0, 0): 6.70 mₑ along b, 9.00 along a and 130 normal to the ab plane, with a harmonic mean of 11.2. Their density-of-states mass, with all bands and valleys, is 8.66 mₑ. At the edge's own wavevector, the next band lies 0.37 eV higher. Among the states within 0.1 eV of the edge, that vertical distance falls to about 0.12 eV.", "Holes, whose edge lies at the zone-boundary point k = (1, 0, −0.5): 3.67 mₑ along b, 12.9 along c and 210 normal to the bc plane, with a harmonic mean of 8.45. Their density-of-states mass, with all bands and valleys, is 12.9 mₑ. At the edge's own wavevector, the next band lies 0.25 eV lower. Among the states within 0.1 eV of the edge, that vertical distance falls to about 0.04 eV.", "HSE06 puts the valence top at zone-boundary point k = (0, 0, 0.5), so the holes' masses may differ from these.", "The gap of these bands, 1.13 eV, is well under HSE06's with spin–orbit coupling, 2.65, but HSE06 can overstate the gaps of such compounds, so either may be the nearer."], "on_the_method": {"known_error": "We have no test on bands as narrow as its electrons' and holes', whose masses depend strongly on the functional, and whose real carriers often hop as small polarons."}}, "run_times": {"this_property": ["r²SCAN single point with band energies, 4 runs (12 atoms, 63 k-points): from 6 s (bands at 293 k-points) to 15 s (bands at 320 k-points) on 16 vCPUs, summing to 35 s.", "BoltzTraP2, band interpolation and Boltzmann transport (12 atoms, 7 bands, 342 irreducible k-points): 6 s on 4 vCPUs (AMD EPYC).", "Together these used 9.7 vCPU-minutes."]}}